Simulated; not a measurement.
{"fragment": "Ru(C6H6)(chd)", "formula": "RuC12H14", "covered_by": "H*, 20 in the cell, or 11.8 a nm²", "abbreviations": {"chd": "1,3-cyclohexadiene, C6H8", "C6H6": "benzene, C6H6"}, "face": "Ru(10-15)", "about": "Part of a network of reactions for the thermal atomic layer deposition of Ru on itself. The slab was cut from the crystal at rev-vdW-DF2's lattice (a = 2.711, c = 4.276 Å), and is 7.2 Å thick, with its lowest 50% of atoms held. It has narrow (0001) terraces, between steps of both close-packed sorts. In rev-vdW-DF2's tests of this slab with Cl, CO and an adatom, a finer k-mesh than the energies' moved an energy of adsorption by up to 0.01 eV (0.6%), a wider cell (where the site was the same) by 0.01 eV (0.6%), and more held layers by 0.13 eV (7.0%), where the percentages are of those energies' mean size.", "method": "Plane-wave PAW DFT in our DFT code. rev-vdW-DF2 made the structures and vibrations, from starts that learned potentials proposed, and r²SCAN+rVV10, optB88-vdW and RPBE are single points on those structures. optB88-vdW is close kin to rev-vdW-DF2, so their agreement shows little. RPBE has no dispersion, so it binds large fragments too weakly, to the slab and to each other. A star marks what is adsorbed. Energies are electronic, with no zero-point energy unless they say so. PET-MAD ran with D3 dispersion. The slab is Ru100, with its lowest 50 atoms held, in a cell of 1.69 nm² by 27.5 Å, with a dipole correction. Its k-mesh is 2×2 shifted for structures and 2×2 shifted for energies, which are extrapolated from a Gaussian smearing of 0.2 eV. Each energy had a search for lower electronic states. rev-vdW-DF2's also tested for a magnet, and the other methods have spin only where it found one. In a bond or a structure the slab's atoms are marked (s) and the layer's (l), and z is from the slab's highest atom under the layer alone. Atoms count as bonded within 1.22 times the sum of their covalent radii plus 0.1 Å, and hollows of different stacking aren't told apart. Wavenumbers are with the slab held still, so by the reduced mass the stretch of a bond to one of its atoms is too low, by up to about half where that atom is much the lighter. The layer is held still too, so the stretch of a heavy atom's bond to one of its light atoms can be several times too low. The layer's copies are spectators, and whatever the equation names is added to them. Every structure has that same count, which stay whole on the slab but are arranged anew, and its energy is taken against the layer alone, as its own search arranged it, which needn't be the lowest way. What is added can squeeze the spectators into the rest of a small cell, which can cost more than on a wide face at this coverage. Only a metal atom that is added, bare or in a complex, may bond to spectators, and not if one of its ligands is their like. Any other bond to one counts as another species, and so as another step. Whether such a layer would form, or last at a process's temperature, isn't tested here.", "the_layer_alone_in_rev-vdW-DF2": {"copies_by_their_bonds": {"H to 3 Ru": 10, "H to 2 Ru": 10}}, "known_errors": ["Against 9 binding energies of H, O and small molecules on Ru, Rh and Ir, derived from measurements, the mean absolute error was 0.33 eV (29% of the mean size) in rev-vdW-DF2, 0.49 (43%) in r²SCAN+rVV10, 0.33 (29%) in optB88-vdW and 0.29 (25%) in RPBE. In rev-vdW-DF2, all of them were too strong. RPBE's error is mostly that of NH₃ and two alkanes, which it binds too weakly or not at all. In rev-vdW-DF2, 7 differences between them of over 0.2 eV (0.61 on average) were 25% off, and 100% had the right sign. So rev-vdW-DF2 missed our pass mark (0.2 eV and 25%, with differences under 50% off and 85% right in sign). Trends between faces are barely tested. No measured case had a halogen, a precursor or a large ligand, or was on Mo or a compound.", "In all 26 whole reactions that were checked against tabulated enthalpies (of metal halides, carbonyls and RuO₄), all four methods put the way from the gaseous precursor to the film too far uphill, by a mean 1.6 to 1.9 eV a molecule (47% to 57% of the mean size). Their spread doesn't show this error, and how it's shared among the steps is unknown.", "That check is of clean faces. Among spectators only two values were checked, water's binding among O on Ru and CO's barrier to burning among O on Rh (with 0.44 of a layer, against the measured 0.5), and the mean absolute error was 0.18 eV (20% of the mean size) in rev-vdW-DF2, 0.33 (37%) in r²SCAN+rVV10, 0.18 (21%) in optB88-vdW and 0.27 (30%) in RPBE. These are too few for a pass.", "A lower arrangement may exist. A fragment that is no step's reactant has seldom had such a start.", "Of 161 random states and tops on covered faces, a search twice as long from another seed found one lower by over 0.1 eV for 29 (18%), by 1.12 eV at most, and only a higher one for 25. It found one for 1 of the 2 that had none.", "In 14 random cases with no spin in the narrower cells, VASP's r²SCAN+rVV10 gave the saddles' heights over their two ends within 0.008 eV of this program's on average (1.0% of their mean size), and 0.04 eV at worst."], "search": "The learned potential PET-MAD relaxed 56 starts, and then 32 changes to the lowest. The starts brought the free molecule down onto the layer or into a hole in it, or took its poses from the clean face, so a lower form may lie behind a barrier. Some were set aside, as it broke up (4 starts). Another learned potential relaxed the lowest again. DFT relaxed 6 of the proposed structures. The given state is from one that was taken from the path of a step.", "reaction": "Ru(C6H6)(chd)(g) → Ru(C6H6)(chd)*", "its_energy_eV": {"covered": {"rev-vdW-DF2": -2.71, "r²SCAN+rVV10": -3.25, "optB88-vdW": -2.4, "RPBE": 0.3, "range": "3.55 eV, 164% of their mean size (0.85 eV without RPBE)", "signs": "differ, but only by RPBE's"}, "clean": {"rev-vdW-DF2": -4.08, "r²SCAN+rVV10": -4.68, "optB88-vdW": -3.79, "RPBE": -1.02}}, "rise_from_the_clean_face_eV": {"rev-vdW-DF2": 1.36, "r²SCAN+rVV10": 1.44, "optB88-vdW": 1.39, "RPBE": 1.32, "range": "0.12 eV, 9% of their mean size (0.08 eV without RPBE)", "signs": "agree"}, "entrance": "PET-MAD pressed the molecule through the layer onto the slab and lifted it off in several ways, and DFT relaxed only the highest point of the lowest one or two, with the height of its centre held and springs that keep its bonds from stretching far, which can raise it. A point whose layer then moved by over 0.8 Å is passed over, so the easiest way in may be lower. It lay 3.6 Å from the slab, and at -0.51 eV against the free molecule in rev-vdW-DF2. So no clear barrier over the gas was seen, but the potential may hide one further in.", "in_rev-vdW-DF2": {"bonded": "Ru to 5 Ru; C to 1 Ru (×7); Ru to a spectator's H", "bonded_on_the_clean_face": "Ru to 5 Ru; C to 2 Ru (×2); H to 1 Ru; C to 1 Ru (×4)", "bonds_to_the_slab_Å": {"Ru1–Ru(s)": [2.73, 2.77, 2.86, 2.96, 2.97], "C2–Ru(s)": [2.44], "C4–Ru(s)": [2.54], "C16–Ru(s)": [2.15], "C18–Ru(s)": [2.19], "C20–Ru(s)": [2.34], "C22–Ru(s)": [2.15], "C24–Ru(s)": [2.31]}, "own_bonds_Å": {"Ru1–C2": 2.17, "Ru1–C4": 2.17, "C2–C4": 1.44, "Ru1–C6": 2.21, "C4–C6": 1.44, "C6–C8": 1.51, "C8–C11": 1.54, "Ru1–C14": 2.27, "C2–C14": 1.43, "C11–C14": 1.52, "C16–C18": 1.43, "C18–C20": 1.45, "C20–C22": 1.42, "C22–C24": 1.43, "Ru1–C26": 2.27, "C16–C26": 1.49, "C24–C26": 1.5}, "bader_charge_e": -0.14, "bader_charges_e": {"Ru1": 0.47, "C2": -0.17, "C4": -0.17, "C6": -0.07, "C8": 0.05, "C11": 0.05, "C14": -0.08, "C16": -0.11, "C18": -0.11, "C20": -0.09, "C22": -0.12, "C24": -0.1, "C26": -0.1}, "work_function_eV": {"the_layer_alone": 5.53, "with_it": 4.16}, "wavenumbers_cm-1": "69 73 90 118 130 142 153 172 216 247 275 278 293 309 342 362 418 453 480 532 539 545 555 559 594 755 764 781 797 809 814 837 843 866 878 881 886 915 923 947 952 975 986 992 1000 1015 1060 1081 1098 1101 1117 1148 1210 1230 1242 1246 1282 1301 1351 1353 1359 1375 1393 1402 1427 1441 1453 2738 2816 2913 2924 2953 2970 3022 3030 3036 3036 3038 3043 3046 3099", "to_the_nearest_spectators_Å": ["Ru1–H(l) 1.71", "H5–H(l) 2.09", "H3–H(l) 2.21"], "structure_Å": "Ru1 0.00 0.00 1.13; C2 1.36 1.22 2.30; H3 2.07 2.02 1.99; C4 1.80 -0.15 2.34; H5 2.85 -0.45 2.10; C6 0.83 -1.06 2.89; H7 1.03 -2.13 2.74; C8 0.15 -0.70 4.19; H9 0.83 -0.96 5.02; H10 -0.74 -1.33 4.33; C11 -0.21 0.80 4.22; H12 0.40 1.33 4.97; H13 -1.26 0.96 4.52; C14 0.07 1.45 2.87; H15 -0.36 2.44 2.71; C16 -2.64 -1.66 1.87; H17 -2.03 -2.48 2.28; C18 -4.05 -1.86 1.78; H19 -4.48 -2.85 1.95; C20 -4.96 -0.73 1.78; H21 -6.03 -0.91 1.85; C22 -4.45 0.59 2.00; H23 -5.12 1.41 2.30; C24 -3.06 0.80 1.75; H25 -2.69 1.82 1.88; C26 -2.07 -0.29 2.01; H27 -1.75 -0.17 3.05; Ru(s) 0.74 0.12 -1.63; Ru(s) -0.54 -2.09 -0.91; Ru(s) -1.83 0.23 -0.93; Ru(s) 2.71 -0.33 -0.02; Ru(s) 1.46 2.02 0.00; Ru(s) -3.13 -1.97 -0.20; Ru(s) -4.33 0.43 -0.15; H(l) -0.13 -1.67 0.77; H(l) 4.30 -1.08 0.74; H(l) 1.66 3.81 0.76"}, "doubts": ["Some of these results are doubtful; see the notes after them."], "notes_on_the_results": {"doubts": ["Ru(C6H6)(chd)* has a ring that lies on the surface, and holds its Ru by only one carbon, so it's well on the way to splitting.", "Ru(C6H6)(chd)* on the clean face has a ring that lies on the slab, and holds its Ru by only one carbon, so it's well on the way to splitting.", "In rev-vdW-DF2 2 of 4 starts of Ru(C6H6)(chd)* on the clean face didn't stay as they were. The lowest of those became Ru(chd)* + C6H6*, 0.92 eV below the given state, which may be short-lived."]}, "run_times": ["a search for a fragment's layers with the learned potential PET-MAD (140 atoms): 1,670 s on 16 vCPUs (AMD EPYC).", "anneals by molecular dynamics, and relaxations with a learned potential, and not DFT (120 atoms): 63 s on one shared H100.", "relaxations with a learned potential, and not DFT, 2 runs (120 to 147 atoms): 1 to 5 s each on one shared H100.", "rev-vdW-DF2 relaxation of a slab in our DFT code, 10 runs (120 to 147 atoms): 158 to 1,104 s each on 16 vCPUs (AMD EPYC, Intel Xeon).", "rev-vdW-DF2 single point on a slab in our DFT code, with a search for lower electronic states, 6 runs (120 to 147 atoms): 84 to 2,646 s each on 16 vCPUs (AMD EPYC, Intel Xeon).", "a search for a fragment's poses with the learned potential PET-MAD (127 atoms): 1,795 s on 16 vCPUs (AMD EPYC).", "a search for a fragment's poses among spectators with the learned potential PET-MAD, 2 runs (147 atoms): 1,749 to 2,176 s each on 16 vCPUs (AMD EPYC, Intel Xeon).", "r²SCAN+rVV10 single point on a slab in our DFT code, with a search for lower electronic states, 4 runs (120 to 147 atoms): 261 to 1,039 s each on 16 vCPUs (AMD EPYC, Intel Xeon).", "optB88-vdW single point on a slab in our DFT code, with a search for lower electronic states, 4 runs (120 to 147 atoms): 77 to 154 s each on 16 vCPUs (AMD EPYC, Intel Xeon).", "RPBE single point on a slab in our DFT code, with a search for lower electronic states, 4 runs (120 to 147 atoms): 51 to 312 s each on 16 vCPUs (AMD EPYC, Intel Xeon).", "rev-vdW-DF2 force constants of an adsorbate by finite differences in our DFT code, 5 runs (147 atoms): 1,486 to 3,125 s each on 16 vCPUs (AMD EPYC, Intel Xeon).", "rev-vdW-DF2 relaxation with a molecule's height held in our DFT code, with the learned potential PET-MAD choosing the steps, 2 runs (147 atoms): 712 to 1,052 s each on 16 vCPUs (AMD EPYC).", "a run of our DFT code that needed more memory (147 atoms): 961 s on 16 vCPUs (Intel Xeon).", "rev-vdW-DF2 single point on a slab in our DFT code, with a search for lower electronic states (147 atoms): 1,026 s on 32 vCPUs (Intel Xeon)."]}